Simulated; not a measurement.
{"formula": "LaMn2SiN", "space_group": "Cmcm", "property": "band gap and magnetic moments under pressure", "method": {"name": "r²SCAN, from cells of slightly less and more volume with the shape and atoms relaxed, at 0 K", "program": "dft", "known_error": "In our tests of r²SCAN on nine mostly stiff crystals without moments, the gap's dE/d ln V was on average 1.0 eV from the measured one and its dE/dP 7 meV per GPa, though a soft crystal's error per GPa can be many times that, and those tests say nothing of a magnet's slopes."}, "notes": ["The remaining notes are on the crystal's structure and ground state.", "r²SCAN can choose the wrong magnetic order, or give one to a crystal that really has none."], "caution": "The crystal's structure or ground state is in some doubt; see the notes after the results.", "structure": {"cell": {"a": 3.879, "b": 11.38, "c": 7.267}, "sites": [["La", "4c", 0, 0.4565, 0.25], ["Mn", "8f", 0, 0.1646, 0.0574], ["Si", "4c", 0, 0.731, 0.25], ["N", "4a", 0, 0, 0]], "relaxed_in": "r²SCAN", "starting_structure": "a calculated one, made by putting other elements into a structure from the Materials Project or the Crystallography Open Database and relaxing it with the learned potential PET-OMat"}, "values": {"gap_slope_with_pressure_meV_per_GPa": -16.3, "gap_slope_with_log_volume_eV": 1.56, "least_direct_gap_slope_with_log_volume_eV": 1.66, "log_moment_slope_with_log_volume": 0.94, "hydrostatic_bulk_modulus_GPa": 95.7}, "ground_state": {"method": "r²SCAN", "program": "dft", "energy_above_hull_meV_per_atom": 0, "band_gap_eV": 0.07, "magnetic_order": "antiferromagnetic"}, "notes_on_the_results": {"notes": ["With 1% less and more volume (steps of 0.01 in ln V), and the shape and atoms relaxed, in the same magnetic order, the pressure changes by +0.98 and −0.94 GPa, which is a bulk modulus of 95.7 GPa. Each 1% of volume changes a by 0.29%, b by 0.38% and c by 0.34%.", "The r²SCAN gap changes by −15 meV when squeezed and by +16 meV when stretched, so dE/d ln V is 1.56 eV and dE/dP is −16.3 meV per GPa.", "The least direct gap changes by −17 meV when squeezed and by +16 meV when stretched, so its dE/d ln V is 1.66 eV and its dE/dP is −17.4 meV per GPa.", "The integral of the spin density's size, which is 1.54 μB per atom, changes by −0.96% when squeezed and by +0.93% when stretched, so d ln m/d ln V is 0.94.", "The remaining notes are on the crystal's structure and ground state.", "Calculated moments can open a gap as narrow as this crystal's in one that is really a metal, as r²SCAN's do in TaSe₂, though a real gap may also be wider."]}, "run_times": {"this_property": ["r²SCAN relaxation in a fixed cell, 6 runs (10 atoms, 540 k-points, spin-polarised): from 25 s (1 step) to 63 s (4 steps) on 16 vCPUs (AMD EPYC), summing to 4.2 min.", "r²SCAN single point with band energies, 3 runs (10 atoms, 540 k-points, bands at 246 k-points, spin-polarised): 36 to 40 s each on 16 vCPUs (AMD EPYC), summing to 1.9 min.", "Together these used 97 vCPU-minutes."]}}